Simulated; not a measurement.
{"formula": "Pd2Pt6B", "space_group": "Fm-3m", "property": "orbital make-up of the electronic states", "method": {"name": "r²SCAN, with Löwdin's projections of the states", "program": "our DFT code", "known_error": "In our tests on 61 crystals, our DFT code and VASP agreed within 0.05 eV on a centre and 1 point on a share nine times in ten, but another choice of orbitals often changes a share by 10 to 60% of itself, and typically moves a centre by 0.1 eV, or by 0.3 for an early metal's d and 0.7 for a metal's p."}, "notes": ["Our DFT code projects the states on free atoms' orbitals, made orthogonal by Löwdin's method, and our own script averages over energy, so counts and shares are approximate.", "A shell's centre is the mean energy of the middle 80% of its filled states, over all its element's atoms, and its marks are the means around their 10% and 90% points. Its count includes its share of the bonds, so a formally empty shell has one too.", "Energies are from the Fermi level, and states are counted down to −12 eV, or −17 for B 2p. A shell may have gaps between its marks, so its centre is a mean and needn't be a level. Weight in a distant band can pull a mark far out, and the centre too.", "Densities of states are of both spins, and are converged to about 5%, except beside narrow peaks and in dips. Those at the Fermi level are averaged over about 0.1 eV, so beside a steep edge they take in its tail.", "The rest of the states lies in shells that aren't named, such as most elements' outer s, or in no orbital, as between the atoms. Most metals' empty p shells aren't projected on, so their neighbours' counts and shares take in part of that weight.", "These states are calculated without spin–orbit coupling, which would split Pt 5d."], "structure": {"cell": {"a": 8.066}, "sites": [["Pd", "8c", 0.25, 0.25, 0.25], ["Pt", "24e", 0.2577, 0, 0], ["B", "4a", 0, 0, 0]], "relaxed_in": "r²SCAN", "starting_structure": "a calculated one from the Alexandria database"}, "values": {"filled_shells": {"Pd 4d": {"electrons_per_atom": 9.2, "centre_eV": -2.36, "lower_mark_eV": -4.8, "upper_mark_eV": -0.4}, "Pt 5d": {"electrons_per_atom": 8.9, "centre_eV": -3.23, "lower_mark_eV": -5.9, "upper_mark_eV": -0.5}, "B 2p": {"electrons_per_atom": 2.5, "centre_eV": -5.98, "lower_mark_eV": -7.8, "upper_mark_eV": -2.3}}, "states_at_the_fermi_level_per_eV_per_atom": 1.21, "mean_states_per_eV_per_atom_in_ranges_from_the_fermi_level": {"−1.5 to 0 eV": 1.42, "−0.3 to 0 eV": 1.83, "0 to 0.3 eV": 0.84, "0 to 1.5 eV": 0.41}, "shares_at_the_fermi_level_percent": {"Pt 5d": 70, "Pd 4d": 25, "B 2p": 1, "the rest": 4}, "states_at_the_fermi_level_per_eV_per_atom_of_its_element": {"Pd 4d": 1.37, "Pt 5d": 1.27, "B 2p": 0.061}}, "ground_state": {"method": "r²SCAN", "program": "our DFT code", "energy_above_hull_meV_per_atom": 29, "magnetic_order": "none"}, "notes_on_the_results": {"notes": ["Within 1.5 eV of the Fermi level the density of states, per eV and atom and averaged over about 0.1 eV, is highest (1.97) at −0.25 eV. It stays above half of that from −1.73 to +0.08 eV, which reaches beyond those 1.5 eV. Within 1.5 eV of the Fermi level it is lowest (0.25) at +1.35 eV."]}, "run_times": {"this_property": ["Our DFT code, r²SCAN single point with density of states (9 atoms, 8×8×8 k-mesh, 14×14×14 k-mesh for the density of states): 28 s on 4 vCPUs (AMD EPYC)."]}}